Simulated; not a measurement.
{"formula": "La4InSn3", "space_group": "Pmm2", "property": "orbital make-up of the electronic states", "method": {"name": "r²SCAN, with Löwdin's projections of the states", "program": "our DFT code", "known_error": "In our tests on 61 crystals, our DFT code and VASP agreed within 0.05 eV on a centre and 1 point on a share nine times in ten, but another choice of orbitals often changes a share by 10 to 60% of itself, and typically moves a centre by 0.1 eV, or by 0.3 for an early metal's d and 0.7 for a metal's p."}, "notes": ["Our DFT code projects the states on free atoms' orbitals, made orthogonal by Löwdin's method, and our own script averages over energy, so counts and shares are approximate.", "A shell's centre is the mean energy of the middle 80% of its filled states, over all its element's atoms, and its marks are the means around their 10% and 90% points. Its count includes its share of the bonds, so a formally empty shell has one too.", "Energies are from the Fermi level, and states are counted down to −12 eV, or −17 for La 5d, In 5s, In 5p, Sn 5s and Sn 5p. A shell may have gaps between its marks, so its centre is a mean and needn't be a level. Weight in a distant band can pull a mark far out, and the centre too.", "Densities of states are of both spins, and are converged to about 5%, except beside narrow peaks and in dips. Those at the Fermi level are averaged over about 0.1 eV, so beside a steep edge they take in its tail.", "The rest of the states lies in shells that aren't named, such as most elements' outer s, or in no orbital, as between the atoms. Most metals' empty p shells aren't projected on, so their neighbours' counts and shares take in part of that weight.", "The d shell of La is wide enough to take in part of the neighbours' states, so its weight in the filled states and at the Fermi level can be too high.", "The f shell of La is empty in the free atom, so its count is mixed in from other states, and its weight in the filled states and at the Fermi level depends much on the projection.", "These states are calculated without spin–orbit coupling, which would split In 5p and Sn 5p."], "caution": "The crystal's structure or ground state is in some doubt; see the notes after the results.", "values": {"filled_shells": {"La 5d": {"electrons_per_atom": 2.1, "centre_eV": -1.58, "lower_mark_eV": -5.5, "upper_mark_eV": -0.3}, "La 4f": {"electrons_per_atom": 0.1, "centre_eV": -1.35, "lower_mark_eV": -4.1, "upper_mark_eV": -0.2}, "In 5s": {"electrons_per_atom": 1.2, "centre_eV": -5.35, "lower_mark_eV": -7.9, "upper_mark_eV": -2.9}, "In 5p": {"electrons_per_atom": 2.1, "centre_eV": -1.61, "lower_mark_eV": -5.3, "upper_mark_eV": -0.5}, "Sn 5s": {"electrons_per_atom": 1.3, "centre_eV": -7.31, "lower_mark_eV": -8.7, "upper_mark_eV": -4.8}, "Sn 5p": {"electrons_per_atom": 2.8, "centre_eV": -2.05, "lower_mark_eV": -4.4, "upper_mark_eV": -0.9}}, "states_at_the_fermi_level_per_eV_per_atom": 0.61, "mean_states_per_eV_per_atom_in_ranges_from_the_fermi_level": {"−1.5 to 0 eV": 0.74, "−0.3 to 0 eV": 0.51, "0 to 0.3 eV": 0.74, "0 to 1.5 eV": 0.9}, "shares_at_the_fermi_level_percent": {"La 5d": 70, "Sn 5p": 14, "In 5p": 6, "La 4f": 5, "Sn 5s": 1, "the rest": 4}, "states_at_the_fermi_level_per_eV_per_atom_of_its_element": {"La 5d": 0.86, "La 4f": 0.061, "In 5s": 0.017, "In 5p": 0.28, "Sn 5s": 0.011, "Sn 5p": 0.23}}, "structure": {"cell": {"a": 4.488, "b": 4.795, "c": 12.076}, "sites": [["La", "1a", 0, 0, 0], ["La", "1b", 0, 0.5, 0.4996], ["La", "1c", 0.5, 0, 0.2773], ["La", "1d", 0.5, 0.5, 0.7774], ["In", "1a", 0, 0, 0.7181], ["Sn", "1b", 0, 0.5, 0.2236], ["Sn", "1c", 0.5, 0, 0.5591], ["Sn", "1d", 0.5, 0.5, 0.0549]], "relaxed_in": "r²SCAN", "starting_structure": "a calculated one from the Alexandria database"}, "ground_state": {"method": "r²SCAN", "program": "our DFT code", "energy_above_hull_meV_per_atom": 16, "magnetic_order": "antiferromagnetic", "kind_of_order_is_decided_in_this_method": false}, "notes_on_the_results": {"notes": ["Within 1.5 eV of the Fermi level the density of states, per eV and atom and averaged over about 0.1 eV, is highest (2.38) at the upper end of that range. Within 1.5 eV of the Fermi level it is lowest (0.44) at −0.95 eV.", "The remaining notes are on the crystal's structure and ground state.", "The magnetic order is undecided, since the lowest states are too close to rank with confidence. DFT often gives a metal weak moments that the real one lacks, so this one's may not be real."]}, "run_times": {"this_property": ["Our DFT code, r²SCAN single point with density of states (16 atoms, 192 k-points, 630-point k-mesh for the density of states, spin-polarised): 6.2 min on 16 vCPUs (AMD EPYC)."]}}